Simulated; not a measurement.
{"property": "core-level binding energies and their shifts (XPS)", "surface": "bare Mo(110)", "species": "SiCl4 (silicon tetrachloride), adsorbed whole. 3 of its Cl are each bonded to 1 Mo of the surface.", "structure_from": "r²SCAN+rVV10 in our DFT code relaxed it, after a search with a learned potential. It's the lowest structure found in which the adsorbate stays whole, but the search also met a lower product of a reaction. In that functional it lies at -0.77 eV from the clean slab and the free adsorbate.", "series": ["Core levels after adsorption of the chlorosilanes on bare Mo(110), changing the number of Cl", "Core levels after adsorption of the methylchlorosilanes on bare Mo(110), changing the number of Cl", "Core levels after adsorption of the compounds SiX4 on bare Mo(110), changing the ligands", "Core levels after adsorption of the compounds MCl4 on bare Mo(110), changing the central atom M", "Core levels after adsorption of SiCl4 on the close-packed faces of bare metals, changing the metal", "Core levels after adsorption of SiCl4 on the metals, nitrides and oxides that meet in selective deposition, changing the surface"], "slab": "The slab was cut from the bulk crystal, with 4 atomic layers. The lowest 2 are held at the bulk's places. Here its cell has 64 Mo, Si and 4 Cl in all, on 1.12 nm², which makes 0.89 of the added species per nm².", "definition": "A binding energy is the energy that takes one electron out of that atom's core shell, with the other electrons relaxed and the nuclei held, as in the main line of an X-ray photoelectron spectrum (XPS). It counts from the Fermi level. For a shift from a gas, the clean face's work function is added. A shift is this line less the other, so that a positive one is a higher binding energy. Its initial-state part is the change in the depth of the shell's Kohn–Sham level without a hole, and its final-state part is the rest, which is negative where the hole is better screened. Satellites, multiplets and vibrations are left out.", "method": "Plane-wave PAW DFT in VASP 6.6.1, in r²SCAN, RPBE and PBEsol, all on that one structure, with a cutoff of 450 eV, real-space projectors, Gaussian smearing of 0.15 eV, a Γ-centred 3×3 mesh, and the Coulomb kernel cut off across the vacuum. The PAW files are Mo_sv, Si_GW and Cl_GW. Each energy is the difference of two self-consistent total energies, with and without the hole (ΔSCF). The hole is spherical and has no spin, and the rest of the core is frozen. The runs have no spin. The electron goes to the Fermi level. Our own classical correction, for a charge and its mirror image with the calculated dipole, takes out the repulsion of the hole's periodic images. Charges are Bader's, from critic2, and count the hole's own. They're only a rough guide to a shift, since a hole makes its atom's basin swell, and the border between two atoms of one element moves easily. So a species' gain of Bader electrons overstates what the hole draws from the slab, most of all where its atom is bonded to the surface. A bond here is a distance within about 0.4 Å of the sum of two covalent radii.", "scale": "The calculation gives only differences, so each functional is made to match one measured line of each element, which no shift depends on: Si 2p3/2 at 107.1 eV in SiH4 gas (our estimate from the 107.3 eV that Ozaki et al., 2016 give for Si 2p, which we take for the doublet's centre); Cl 2p3/2 at 207.39 eV in HCl gas (as given by Beach, 1985); Mo 3d5/2 at 227.9 eV from the Fermi level in molybdenum (as given by the X-Ray Data Booklet).", "known_errors": "Our lab check was on faces of metals, clean and with atoms or small molecules. r²SCAN missed 19 measured shifts of the substrate's own top atoms by 0.07 eV on average, or 20% of their mean size (RPBE by 0.06 eV and PBEsol by 0.06 eV), and by 0.1 at most, and had the right sign in 15 of the 15 of 0.2 eV or more. It missed 34 binding energies by 0.20 eV on average, or 0.05% (RPBE by 0.26 eV and PBEsol by 0.27 eV), and by 0.7 at most. In a change of those from one species or surface to another it missed by 0.29 eV, or 23% of the changes' mean size. That met our own marks. It had no case like this one, with such a species on this sort of substrate, so these values' errors may be larger. On the molecules by which we chose the PAW files, r²SCAN's shifts differed on average from those of all-electron PySCF, whose whole core relaxes, by 0.18 eV for Si (7%; 6 molecules; 0.11 eV in the final-state part alone), 0.09 eV for Cl (3%; 7 molecules; 0.03 eV in the final-state part alone) and 0.17 eV for Mo (3%; 4 molecules; 0.04 eV in the final-state part alone). In tests on Al, Cu or Ru, a line moved by 0.02 eV on average and 0.07 at most with the holes twice as far apart, at the same coverage (6 holes, in PBEsol); by 0.01 eV on average and 0.02 at most with a finer k-mesh (6 holes, in PBEsol); by 0.04 eV on average and 0.14 at most with a cutoff of 600 eV and exact projectors (6 holes, in r²SCAN). At the top of a tall species the holes' distance moved one by 0.11 eV. No thicker slab of a metal was tested. No shift of a surface species from a free molecule was checked against measurements, and such a one also has the error of the face's vacuum level. The lines are for this coverage, and include the field of the species in the other cells. In three PBEsol tests outside metals, a quarter of the coverage moved a line by 0.14 to 0.37 eV, or 14 to 27% of the species' change to the vacuum level. A line also depends on its structure: bonds 0.02 Å shorter moved one molecule's Hf 4f by 0.22 eV.", "substrate": {"about": "Its own lines are of a hole in a supercell of 64 atoms of the bulk crystal, at the slab's calculated lattice. The scales' crystals have lattices of their own, so even a pure metal's line can differ a little from the one that sets its scale.", "binding_energy_eV": {"Mo 3d5/2": {"r²SCAN": 227.9, "RPBE": 227.9, "PBEsol": 227.9}}, "clean_face's_work_function_eV": {"r²SCAN": 4.63, "RPBE": 4.45, "PBEsol": 4.74}, "work_function_with_the_species_in_r²SCAN_eV": 3.78}, "lines": [{"line": "Si 2p3/2", "atom": "Si1", "which_is": "Si in SiCl4, bonded to 4 Cl", "atoms_like_it_with_itself": 1, "bond_lengths_ang": {"Cl": [2.02, 2.04, 2.05, 2.05]}, "height_over_the_clean_face's_outermost_heavy_atom_ang": 3.5, "binding_energy_eV": {"r²SCAN": 103.28, "RPBE": 102.98, "PBEsol": 102.98}, "shifts": [{"from": "free SiCl4's Si bonded to 4 Cl", "eV": {"r²SCAN": -2.29, "RPBE": -2.49, "PBEsol": -2.26}, "initial-state_part_in_r²SCAN_eV": 1.18, "final-state_part_in_r²SCAN_eV": -3.47}], "in_r²SCAN": {"bader_charge_without_and_with_the_hole_e": [2.84, 1.78], "species'_gain_of_bader_electrons_with_the_hole": 1.08, "correction_for_the_hole's_images_already_included_eV": 0.0}}, {"line": "Cl 2p3/2", "atom": "Cl2", "which_is": "Cl in SiCl4, bonded to Si, and to Mo of the surface", "atoms_like_it_with_itself": 3, "bond_lengths_ang": {"Si": [2.05], "surface Mo": [2.75]}, "height_over_the_clean_face's_outermost_heavy_atom_ang": 2.8, "binding_energy_eV": {"r²SCAN": 200.88, "RPBE": 200.71, "PBEsol": 200.69}, "shifts": [{"from": "free SiCl4's Cl bonded to Si", "eV": {"r²SCAN": -1.21, "RPBE": -1.45, "PBEsol": -1.27}, "initial-state_part_in_r²SCAN_eV": 1.61, "final-state_part_in_r²SCAN_eV": -2.82}], "in_r²SCAN": {"bader_charge_without_and_with_the_hole_e": [-0.76, -0.19], "species'_gain_of_bader_electrons_with_the_hole": 0.66, "correction_for_the_hole's_images_already_included_eV": 0.0}}, {"line": "Cl 2p3/2", "atom": "Cl3", "which_is": "Cl in SiCl4, bonded to Si", "atoms_like_it_with_itself": 1, "bond_lengths_ang": {"Si": [2.02]}, "height_over_the_clean_face's_outermost_heavy_atom_ang": 5.5, "doubt": "The hole draws much of an electron from the slab, although it lies over 4 Å above the surface. That state may be weak in a spectrum, whose main line would then lie higher.", "binding_energy_eV": {"r²SCAN": 200.86, "RPBE": 200.65, "PBEsol": 200.61}, "shifts": [{"from": "free SiCl4's Cl bonded to Si", "eV": {"r²SCAN": -1.22, "RPBE": -1.5, "PBEsol": -1.34}, "initial-state_part_in_r²SCAN_eV": 1.19, "final-state_part_in_r²SCAN_eV": -2.41}], "in_r²SCAN": {"bader_charge_without_and_with_the_hole_e": [-0.72, -0.12], "species'_gain_of_bader_electrons_with_the_hole": 0.86, "correction_for_the_hole's_images_already_included_eV": -0.08}}, {"line": "Mo 3d5/2", "atom": "Mo4", "which_is": "surface Mo bonded to 10 Mo, and to Cl of the species", "atoms_like_it_with_itself": 3, "bond_lengths_ang": {"Mo": "2.68 to 3.18", "species Cl": [2.75]}, "height_over_the_clean_face's_outermost_heavy_atom_ang": 0.1, "binding_energy_eV": {"r²SCAN": 227.73, "RPBE": 227.71, "PBEsol": 227.73}, "shifts": [{"from": "the substrate's own line", "eV": {"r²SCAN": -0.17, "RPBE": -0.18, "PBEsol": -0.17}, "initial-state_part_in_r²SCAN_eV": -0.02, "final-state_part_in_r²SCAN_eV": -0.15}], "in_r²SCAN": {"bader_charge_without_and_with_the_hole_e": [0.04, -0.39], "correction_for_the_hole's_images_already_included_eV": 0.0}}], "agreement_of_the_functionals": {"shifts_whose_sign_they_agree_on": 4, "shifts_whose_sign_they_disagree_on": 0, "their_mean_span": "0.19 eV, or 16% of the shifts' mean size"}, "clean_face's_top_atoms'_binding_energies_in_r²SCAN_eV": ["Mo bonded to 10 Mo, 0.0 Å deep: 227.71", "Mo bonded to 14 Mo, 2.1 Å deep: 228.03"], "structure": {"about": "In Å, with z along the outward normal. The atoms with lines are numbered, and the rest of the species and the slab's nearest atoms follow.", "cell_ang": [[10.891, 0.0, 0.0], [-3.63, 10.268, 0.0], [0.0, 0.0, 23.0]], "atoms": ["Si1 0.00 0.00 0.00", "Cl2 0.20 1.92 -0.68", "Cl3 -0.01 0.01 2.02", "Mo4 0.31 1.73 -3.43", "Cl -1.74 -0.83 -0.69", "Cl 1.57 -1.11 -0.69", "Mo 1.21 3.00 -5.62", "Mo -0.60 0.42 -5.60", "Mo -0.61 4.30 -3.50", "Mo 3.05 1.72 -3.50", "Mo -1.53 -0.86 -3.43", "Mo -2.45 1.73 -3.52", "Mo 1.23 -0.87 -3.45", "Mo -1.51 2.99 -5.62", "Mo 2.11 0.43 -5.61", "Mo 2.12 4.29 -3.48"]}, "run_times": ["the ground state of a slab in VASP, in PBEsol and then RPBE and then r²SCAN (69 atoms): 2,359 s on 16 vCPUs (AMD EPYC).", "a core hole of a slab in VASP, in PBEsol and then RPBE and then r²SCAN, 4 runs (69 atoms): 2,131 to 5,247 s each on 16 vCPUs (AMD EPYC, Intel Xeon)."]}